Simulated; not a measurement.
{"formula": "TbPO4", "space_group": "I4_1/amd", "property": "the optical frequencies, with the atoms that move in each", "method": {"name": "lattice dynamics at Γ, starting from the crystal as relaxed in PBEsol", "program": "our DFT code", "run_in": "PBEsol", "as_run": ["Our DFT code calculated the vibrations at Γ by perturbation theory in PBEsol, for the relaxed crystal."], "in_general": "The harmonic frequencies at the zone centre of the primitive cell are calculated in the ground state's own method and magnetic order, for a metal or an insulator. They leave out the longitudinal shift, anharmonicity and the rest of the zone, so they can't show that a crystal is stable. Against 15 or more crystals' measurements, r²SCAN's and HSE06's highest frequency was typically 2 or 3% off, more if soft. Our DFT code gives the force constants, or VASP the forces on displaced atoms, from which our own scripts take them. The scripts impose the crystal's symmetry and the acoustic sum rule, and find the modes.", "caveats": ["Our PAW files hold the 4f electrons of Tb in the core, as those of a trivalent ion, so its 4f moments and levels are left out unless a method treats that shell by name."]}, "notes": ["Our DFT code calculated the vibrations at Γ by perturbation theory in PBEsol, for the relaxed crystal."], "values": {"lowest_optical_vibration_at_Γ_in_cm⁻¹": 110, "highest_vibration_at_Γ_without_the_longitudinal_shift_in_cm⁻¹": 1035}, "structure": {"origin_choice": 2, "cell": {"a": 6.917, "c": 6.023}, "sites": [["Tb", "4a", 0, 0.75, 0.125], ["P", "4b", 0, 0.25, 0.375], ["O", "16h", 0, 0.0749, 0.2147]], "relaxed_in": "PBEsol", "starting_structure": "a measured one from the Crystallography Open Database"}, "notes_on_the_results": {"notes": ["Optical vibrations at Γ in cm⁻¹, each with the element that has the largest share of its kinetic energy: 110 (100% O), 129 (×2, 68% Tb), 142 (92% Tb), 182 (×2, 67% O), 196 (×2, 50% O), 217 (100% O), 271 (54% O), 291 (×2, 74% O), 296 (65% O), 311 (100% O), 326 (×2, 94% O), 391 (100% O), 468 (100% O), 493 (×2, 72% O), 536 (100% O), 547 (×2, 78% O), 604 (66% O), 624 (70% O), 957 (100% O), 967 (×2, 59% O), 969 (100% O), 993 (×2, 59% O), 1034 (55% O), 1035 (60% O). In a polar crystal these are the transverse frequencies.", "Each element's frequency in cm⁻¹, if one of its atoms moved in every primitive cell, all in step, with the other atoms held, as a root mean square over sites and directions: Tb 156, P 715 and O 578. The root mean square of all the frequencies at Γ, with the three acoustic ones as zero, is 559 cm⁻¹."]}, "run_times": {"this_calculation": ["Our DFT code, PBEsol DFPT Γ-point phonons with their ground state (12 atoms, 4×4×4 k-mesh): 81 s on 4 vCPUs (AMD EPYC)."]}}